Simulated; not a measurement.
{"formula": "YAu2ZnAl", "space_group": "I-4m2", "property": "Mössbauer parameters", "of": {"nucleus": "197Au"}, "method": {"name": "r²SCAN", "program": "dft", "known_error": "Those of linear gold(I) were 11 to 38% too small, and those of square-planar gold(III) up to 1.9 mm/s off, most of all where the measured one is near zero."}, "notes": ["Spin–orbit coupling is left out, which can move the gradients at and beside Au. In our tests it moved some heavy elements' by next to nothing, and Bi's in Bi₂Se₃ by over half.", "The line was fitted to shifts from −1.47 to +2.45 mm/s, so one outside that range may be further off."], "structure": {"cell": {"a": 3.973, "c": 12.303}, "sites": [["Y", "2a", 0, 0, 0], ["Au", "4e", 0, 0, 0.3883], ["Zn", "2c", 0, 0.5, 0.25], ["Al", "2d", 0, 0.5, 0.75]], "relaxed_in": "r²SCAN", "starting_structure": "a calculated one from the Alexandria database"}, "values": {"sites": {"Au": {"isomer_shift_mm_per_s": null, "quadrupole_splitting_mm_per_s": -1.96, "Vzz_1e21_V_per_m2": -18.5, "asymmetry": 0.04, "Vzz_axis": "along c (towards a neighbouring Au)"}}}, "ground_state": {"method": "r²SCAN", "program": "dft", "energy_above_hull_meV_per_atom": 29, "magnetic_order": "none"}, "notes_on_the_results": {"notes": ["The parameters are for atoms at rest. Velocities are for the γ ray of 77.3 keV. The splitting has the sign of eQVzz, for the ground level's tabulated quadrupole moment Q of +547 mb (Stone, IAEA, INDC(NDS)-0833, 2021).", "At Au the isomer shift comes out as +5.05 mm/s.", "By Löwdin's projections in the DFT code, Au's d orbitals hold 9.62 electrons, and dxy + dx²−y² − (dxz + dyz)/2 − dz² is +0.02, with z along the axis of Vzz. These counts move charge from anions to cations, so they compare only between sites with like neighbours, and to about 0.03 electron. A positive imbalance makes Vzz more positive, but uneven p orbitals, which aren't counted, often outweigh it.", "The isomer shift is against a source in Pt, from the density at the nucleus by a straight line that is fitted to the measured shifts of 12 sites. It misses those by nearly a fifth of their range, so the shift isn't given as a value."]}, "run_times": {"this_property": ["r²SCAN single point with electric field gradients (5 atoms, 3,969 k-points): 26 s on 4 vCPUs (Intel Xeon).", "r²SCAN single point with electric field gradients on a coarser k-mesh as a check (5 atoms, 1,944 k-points): 37 s on 4 vCPUs (Intel Xeon).", "r²SCAN single point (5 atoms, 972 k-points): 19 s on 4 vCPUs (AMD EPYC).", "Together these used 5.5 vCPU-minutes."]}}